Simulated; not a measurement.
{"formula": "Sc3InS6", "space_group": "R3", "property": "point defect", "of": {"defect": "Mg on Sc's site", "site": ["Sc", "3a", 0, 0, 0]}, "method": {"name": "HSE06 supercell at one k-point, with the atoms held where r²SCAN left them after a search in PBEsol, and corrected for its size", "program": "VASP 6.6.1, with our DFT code for the band gap and the permittivities, and pydefect 0.10.1 for the correction"}, "notes": ["This Mg has no valence electron left to give once the defect's charge is −1, so at +3 the further holes are on the host's atoms. Only the nearest neighbours are listed, so longer bonds may be left out.", "The remaining notes are on the crystal's structure and ground state.", "The gap in r²SCAN is typically 20 to 30% too narrow, by our tests."], "caution": "Some of these results are doubtful; see the notes after them.", "structure": {"cell": {"a": 6.495, "c": 17.626}, "sites": [["Sc", "3a", 0, 0, 0], ["Sc", "3a", 0, 0, 0.1958], ["Sc", "3a", 0, 0, 0.5049], ["In", "3a", 0, 0, 0.7017], ["S", "9b", 0.0015, 0.69, 0.5972], ["S", "9b", 0.0107, 0.3102, 0.0975]], "relaxed_in": "r²SCAN", "starting_structure": "a calculated one from the Alexandria database"}, "values": {"host_band_gap_eV": 2.4, "stable_charges": null, "transition_levels": [{"charges": "+3/-1", "above_valence_band_eV": null, "below_conduction_band_eV": null}]}, "ground_state": {"method": "r²SCAN", "program": "our DFT code", "energy_above_hull_meV_per_atom": 45, "magnetic_order": "none"}, "notes_on_the_results": {"notes": ["Charges from +3 to −1 were calculated, in a supercell of 50 atoms whose images lie 9.5 Å apart. There, at one mean-value k-point, away from Γ, VASP relaxed 23 defect structures with PBEsol, and then, with r²SCAN, the best at each charge that the defect held. A relaxation stops, often at its first step in the second functional, once it is predicted to gain under 4 meV more in the first or 8 meV in the second, and that gain is counted. One that runs out of steps may have up to 50 meV left. The size correction (after Kumagai and Oba) uses a static permittivity of 20 to 23 by axis. Of three sites it is on the one that is lowest at a charge of −1, by 0.11 and 0.15 eV in PBEsol. Its other charges were started only there, and on another site its levels may differ.", "VASP then ran HSE06 on four of the defect's structures and on the perfect cell, with the atoms held. Those are the states that were stable in r²SCAN or might become so, and the hybrid hasn't tested any other charge. The valence-band top is the perfect cell's highest level, moved by r²SCAN's step from its k-point to the true top, and the gap of 2.4 eV is HSE06's by our DFT code.", "As the Fermi level rises through the gap, the defect's charge seems to go from +3 to −1. (+3/−1) isn't settled: at a charge of +2, its electron might trap itself in so polar a crystal, and no distortion that would trap it was calculated. Whatever that state's energy, the charges +3 and +1 cross 0.64 eV above the valence-band top and 1.76 eV below the conduction-band bottom. The charge of −1 may not be stable at all, since the state at a charge of +2 may lie lower.", "Counting from the valence-band top, the study from r²SCAN's energies, in the same gap, has (+3/−1) unsettled at 0.34 eV.", "At a charge of −1, it has 6 S at 2.53 to 2.65 Å, where Sc had 6 S at 2.55 to 2.62 Å. At a charge of +3, it has 5 S at 2.41 to 2.65 Å, where Sc had 6 S at 2.55 to 2.62 Å (of which 1 S is now 3.04 Å away), and lies 0.4 Å off the site, and one S atom has moved 2.2 Å off its site, and two S have formed a bond of 2.09 Å.", "These further numbers aren't settled. By HSE06's own states, at +3, +1, 0 and −1, (+3/−1) lies 0.45 eV above the valence-band top.", "HSE06 often makes so wide a gap too narrow, by a few tenths of an eV or, in the widest, by over 2 eV, so levels may lie further from one edge or both than is given, and one just inside the true gap may be missed."], "on_the_method": {"known_error": "Only two deep acceptors' levels were checked, which were 0.06 and 0.13 eV deeper than measured."}}, "run_times": {"this_property": ["Our DFT code, r²SCAN single point (10 atoms, 50 k-points): 7 s on 4 vCPUs (Intel Xeon 6975P-C).", "Our DFT code, HSE06 single point with band energies (10 atoms, 50 k-points, bands at 2 k-points): 57 s on 16 vCPUs (AMD EPYC).", "Our DFT code, r²SCAN single point with band energies (10 atoms, 98 k-points, bands at 4 k-points): 12 s on 4 vCPUs (Intel Xeon Platinum 8259CL).", "Our DFT code, r²SCAN DFPT Γ-point phonons, permittivity and Born charges with their ground state (10 atoms, 81 k-points, further k-points of its own for the field's response): 5 s on one H100 GPU.", "pydefect, finite-size charge corrections, 34 runs: 2 to 4 s each on 4 vCPUs (AMD EPYC), summing to 86 s.", "Its runs, timed or not, include those on the perfect crystal, and the semilocal search for the defect's structures."]}}